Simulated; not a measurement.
{"material": "amorphous Ta₆₅Zr₂₇Si₈ oxide", "nominal_atomic_percent": {"O": 69.92, "Si": 2.41, "Ta": 19.55, "Zr": 8.12}, "how_its_cells_were_made": "The learned potential PET-MAD-S 1.6 cooled 6 melts of about 102 atoms (starting temperature 4100 to 4500 K) at 91 to 99 K/ps, with its pressure corrected to DFT's, to 45% of their starting temperature, and then to 300 K in a few ps. VASP, in r²SCAN+rVV10 without spin, then relaxed each glass's atoms and volume at 0 K. Springs kept the hot anions from pairing. So fast a quench leaves more disorder than a real glass has, and the composition may really crystallise or unmix.", "cell": "Number 5 of 6. One cell's values scatter about the glass's.", "atoms_in_the_cell": {"O": 70, "Si": 2, "Ta": 20, "Zr": 8}, "structure": {"method": "A learned potential's quench, last relaxed in r²SCAN+rVV10 by our DFT code.", "cubic_cell_side_angstrom": 10.88, "positions_angstrom": {"O": [[1.1, 9.92, 1.54], [9.34, 0.76, 9.56], [9.48, 2.9, 5.19], [5.02, 4.76, 6.63], [4.99, 9.01, 3.75], [7.95, 3.69, 2.17], [6.18, 5.03, 0.75], [1.11, 4.52, 7.67], [10.85, 9.84, 8.04], [4.58, 0.92, 4.18], [1.83, 1.37, 2.24], [7.34, 10.4, 8.9], [3.5, 4.69, 0.62], [7.23, 7.49, 5.07], [10.39, 2.08, 0.79], [3.69, 10.41, 2.13], [6.79, 3.11, 7.84], [6.23, 9.35, 6.56], [6.77, 0.88, 1.89], [2.8, 8.08, 2.78], [9.83, 8.18, 10.19], [8.51, 8.57, 7.83], [3.49, 9.66, 5.73], [1.78, 2.78, 10.21], [7.28, 2.51, 4.43], [0.41, 4.95, 5.4], [3.32, 0.4, 8.35], [9.67, 8.3, 2.41], [9.65, 4.32, 10.14], [4.95, 3.04, 2.4], [0.79, 1.79, 8.17], [1.07, 7.3, 0.71], [2.1, 7.14, 6.05], [9.27, 9.84, 5.04], [8.51, 9.91, 0.34], [9.7, 5.94, 8.04], [4.2, 6.12, 9.17], [9.69, 1.06, 3.24], [6.27, 5.06, 3.87], [6.7, 8.25, 1.92], [1.44, 5.26, 10.38], [4.45, 6.92, 1.36], [5.56, 10.02, 0.38], [2.59, 2.56, 6.6], [7.02, 0.09, 4.43], [4.84, 8.99, 8.71], [1.15, 9.05, 4.35], [3.47, 8.73, 0.02], [8.85, 5.94, 3.76], [4.16, 3.35, 8.89], [2.76, 0.38, 10.8], [3.06, 5.1, 3.48], [7.87, 4.88, 5.99], [4.48, 6.9, 5.0], [8.82, 6.2, 0.63], [9.59, 3.17, 7.77], [1.09, 7.08, 8.68], [5.56, 0.98, 9.57], [1.2, 2.85, 4.25], [8.16, 0.91, 6.81], [7.62, 2.59, 10.58], [5.34, 0.92, 6.63], [6.36, 6.64, 7.49], [7.09, 7.89, 10.06], [10.72, 0.85, 5.79], [10.36, 7.61, 5.98], [10.22, 3.96, 3.02], [1.33, 3.88, 1.77], [0.64, 6.55, 3.34], [7.17, 5.0, 9.26]], "Si": [[2.06, 4.01, 0.33], [2.35, 0.08, 1.45]], "Ta": [[8.51, 4.15, 3.98], [5.96, 1.76, 3.28], [1.24, 4.76, 3.64], [2.69, 2.14, 8.37], [7.84, 4.35, 0.4], [9.33, 9.71, 9.11], [6.05, 6.07, 5.48], [0.13, 2.17, 2.51], [4.2, 10.34, 9.85], [6.62, 1.23, 7.84], [8.79, 0.98, 4.99], [0.77, 8.21, 2.31], [0.69, 6.25, 7.03], [6.61, 8.4, 8.19], [8.14, 8.06, 0.75], [5.29, 4.78, 8.45], [3.0, 8.18, 4.72], [4.73, 8.81, 1.78], [5.34, 10.3, 5.19], [8.38, 4.54, 7.77]], "Zr": [[9.06, 7.78, 4.44], [4.8, 5.01, 2.31], [10.56, 6.26, 10.05], [0.53, 2.92, 6.26], [10.43, 2.41, 9.66], [3.04, 6.72, 10.68], [0.14, 9.76, 6.01], [7.25, 0.6, 10.87]]}}, "density": {"method": "The volume that VASP's r²SCAN+rVV10 gave after the learned potential's quench.", "known_error": "It was 4% from the measured density (root mean square) in 45 oxide glasses and dense films.", "g_per_cm3": 7.12}, "thermal_conductivity": {"method": "Calculated by the harmonic theory of Allen and Feldman, in r²SCAN+rVV10 without spin, by our plane-wave PAW DFT code. That relaxed the cell's atoms again at its volume, to 0.003 eV/Å, and found its force constants by perturbation theory, at 500 eV and Γ. They were interpolated to 4×4×4 wavevectors, with the long-ranged forces of the Born charges. A mode's diffusivity sums its couplings to the others by the heat flux, and we gave that sum's delta function a Gaussian's standard deviation of 1.2 meV, which is four spacings of the lower half of the modes. The modes have Bose–Einstein statistics, and the structure is frozen at every temperature. Anharmonicity, the long free paths of sound waves, any electrons' heat and a film's interfaces are left out.", "known_error": "It usually reads low, and it failed its check on films. For about 55 bulk oxide glasses at room temperature, it gave a median 0.8 of the measured value, and 0.65 to 1.1 for eight in ten. About a quarter of those were measured as diffusivities, which we multiplied by our own heat capacities. For 19 oxide and nitride films the median was 0.8 too, but that range was 0.5 to 1.6, and it predicted the changes between one laboratory's films no better than assuming none. In–Zn and In–Ga–Zn oxides read 0.45 to 0.75, and no oxide of Hf or Zr could be checked. Other temperatures are nearly unchecked, and the cold values can be much lower still, as Si₃N₄'s was at 100 K.", "at_300_k_w_per_m_k": 0.76, "along_x_y_and_z_at_300_k_w_per_m_k": [0.742, 0.78, 0.758], "by_temperature_w_per_m_k": {"100 K": 0.377, "150 K": 0.521, "200 K": 0.626, "250 K": 0.703, "300 K": 0.76, "400 K": 0.833, "500 K": 0.876, "600 K": 0.902}}, "dielectric_response": {"method": "Perturbation theory in r²SCAN+rVV10 by our DFT code, on a shifted 2×2×2 mesh, with the ions' part from the harmonic modes at Γ. One soft mode can dominate that part in a cell.", "known_error": "These weren't themselves checked against measurements. In 356 oxide cells both constants were a median 2% above those of a method in VASP, whose static constant erred by about 25% against measured oxides. That one was 1.6 to 1.8 times too high for five of nine films with much La or Zr, and only 0.4 to 0.6 of the four highest measured constants, those of Nb₂O₅, SrTa₂O₆, LaLuO₃ and a bismuth borate.", "electronic_dielectric_constant": 4.44, "static_dielectric_constant": 20.6, "mean_born_charges_e": {"O": -2.48, "Si": 3.93, "Ta": 6.09, "Zr": 5.5}}, "run_times": ["r²SCAN+rVV10 relaxation, perturbation theory with a field and Allen–Feldman sums in our DFT code (100 atoms): 540 s on 16 vCPUs (AMD EPYC)."]}